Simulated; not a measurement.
{"material": "amorphous SiO₂/largely crystalline HfO₂ with an oxide layer of 50% Rb and 50% Sr, at 10.9×10¹⁴ cations/cm²", "family": "thinner and thicker dipole layers between amorphous silica and largely crystalline hafnia", "design": {"dopant": "Rb", "codopant": "Sr", "share": 50, "cations": 12}, "added_cations_1e14_per_cm2": {"Rb": 5.44, "Sr": 5.44}, "method": "Learned potentials made this structure. NEP89 quenched the two films, and PET-MAD relaxed them, and then, with every mass set to 25 u, melted the middle of the stack at 5000 K, held it at 3200 K for 4.5 ps, cooled it to 1400 K in 9 ps and then to 100 K, and relaxed it. r²SCAN at 500 eV (PAW, Γ point, dipole correction) then relaxed it for up to 12 steps, towards 0.12 eV/Å. Atoms tagged 0 stayed where the potentials put them, and those tagged 2 moved as one body. The undoped stacks' and crystalline oxides' values were calculated beforehand in the DFT code, with the same PAW files. A threshold shift is the vacuum step of a blank, which is the same stack with a layer of HfO₂, less this stack's. The blank's layer has as many cations as this one. What HSE06 adds to the blank is taken from a blank with eight. No cell was tested for whether bonds still join the silica to the hafnia.", "check_against_measurements": "At this dose the method failed its check. With La, Al and Y, mean shifts from the blank were 0.37 V off, where predicting no shift gives 0.29, though the three came out in the measured order. From the stack with no layer, which wasn't the check's zero, they were 0.20 V off. The measured values were interpolated or scaled from other doses, and the other elements and quantities are unchecked at this one. No measured shift was compared for Rb. Measured with Sr alone, in other stacks: the most negative of five caps of unknown dose (Kirsch et al., Applied Physics Letters, 2008), whose shifts were 0.25 to 0.6 V in size (Sivasubramani et al., VLSI Symposium 2007).", "limits": "There is no silicon channel, gate metal or fixed charge, and the layer was put at the interface by hand. The potentials have no explicit long-range electrostatics. PET-MAD's energies favour large dipoles more than r²SCAN's do, so it probably exaggerates differences between layers. The slab's free faces can set its gap. The melt's height is fixed by an assumed volume for each oxide, which the added thickness mostly repeats.", "note": "This is one small glass. Its step scatters from glass to glass by 0.6 to 1.2 V, depending on the layer, so only the mean of many is a prediction. A state's shares are as the DFT code divides it among the atoms, and another division would give other shares.", "zero_of_the_shifts": "The blank only adds HfO₂ to HfO₂, which should shift nothing, yet its vacuum step lies 0.41 ± 0.05 V from that of the stack with no layer, for an unknown cause. So the zero of these shifts is unsure by about that much, and those from the blank were mostly more negative than the measured ones.", "threshold_shift_of_all_cells_V": {"mean": -2.36, "standard_error": 0.113, "cells": 120, "mean_from_the_stack_with_no_layer": -1.944}, "r2SCAN": {"vacuum_step_hafnia_less_silica_eV": -2.881, "slab_gap_eV": 1.68, "highest_filled_state_shares": {"O": 0.9, "Si": 0.0, "Hf": 0.0, "Rb": 0.07, "Sr": 0.03}, "lowest_empty_state_shares": {"O": 0.39, "Si": 0.0, "Hf": 0.61, "Rb": 0.0, "Sr": 0.0}, "threshold_shift_V": 1.851, "largest_force_left_eV_per_angstrom": 0.035, "dopants": {"Rb": {"effective_coordination_number": 4.94, "oxygen_bond_angstrom": 2.877, "share_of_its_oxygens_on_Si": 0.52, "share_of_its_oxygens_on_Hf": 0.52}, "Sr": {"effective_coordination_number": 4.82, "oxygen_bond_angstrom": 2.504, "share_of_its_oxygens_on_Si": 0.57, "share_of_its_oxygens_on_Hf": 0.43}}, "Si_O_Si_bridges": 44, "oxygens_on_one_Si": 9, "O_O_bonds": 0}, "structure_from_the_learned_potentials": {"cell_angstrom": [10.5, 10.5, 31.0], "elements": "O Si O Si O O Si Si O Si O Si O O O O Si O O O O Si Si O O O Si O O O O O Si O O O O Si O O O O Si O O Si Si Si O O O Si O O Si O O O O O O Si Si O O O O O Si Si Si Si O Hf O O Hf O O O Hf Hf O O O Hf O Hf O Hf O O Hf O O O O Hf O O O O O Hf Hf O O Hf Hf O O Hf Hf O Hf O O Hf O O O O O O O O Hf O Hf O Hf O O O O O O Hf O O O Hf Hf Hf O Rb Sr O Sr O Sr Sr O O O Sr Rb Rb Rb Rb Rb O O Sr O", "tags": "001110000111110001010111100110010101011101101011111100110110000000000011112222222112121111212222121111112121222222222121111222211122121211112111111111111111111111111", "positions_angstrom": [[10.264, 2.8, 5.563], [2.263, 7.018, 7.107], [3.869, 5.283, 15.084], [8.091, 0.614, 11.957], [3.948, 7.634, 10.932], [3.798, 2.827, 8.352], [10.419, 5.594, 7.602], [8.931, 3.667, 6.071], [3.517, 6.931, 6.104], [5.178, 8.602, 11.302], [5.624, 1.64, 9.929], [4.339, 2.54, 9.886], [7.216, 4.316, 11.465], [4.765, 10.181, 11.104], [2.628, 7.058, 8.688], [5.298, 7.05, 7.928], [6.586, 6.3, 8.52], [9.51, 0.376, 12.684], [7.691, 7.498, 8.585], [9.082, 6.545, 10.802], [1.378, 5.684, 6.924], [0.623, 0.294, 12.542], [6.847, 8.872, 13.717], [9.184, 2.768, 10.171], [0.77, 0.286, 10.925], [4.754, 1.205, 6.411], [3.985, 2.627, 6.748], [7.658, 0.422, 10.443], [1.364, 1.749, 12.873], [5.816, 10.239, 8.381], [1.142, 0.468, 6.193], [5.622, 8.184, 12.837], [9.658, 3.0, 8.633], [3.805, 1.054, 13.556], [2.437, 2.69, 6.199], [3.152, 3.62, 13.086], [10.167, 6.987, 8.379], [5.78, 4.943, 11.128], [3.132, 2.102, 10.964], [7.082, 10.282, 12.888], [7.506, 3.908, 5.285], [1.438, 8.331, 10.682], [6.075, 10.469, 9.99], [3.308, 9.922, 7.503], [9.727, 4.083, 12.416], [5.055, 7.336, 6.341], [0.54, 9.487, 10.012], [9.035, 7.457, 9.519], [6.148, 6.027, 10.037], [7.824, 2.163, 12.412], [9.519, 8.976, 9.946], [4.363, 4.569, 13.707], [1.452, 8.335, 6.599], [1.031, 9.946, 8.599], [2.526, 7.161, 10.32], [4.686, 4.005, 10.444], [5.306, 8.948, 6.117], [1.974, 5.916, 11.127], [6.45, 8.78, 10.353], [5.923, 6.235, 5.475], [10.247, 4.506, 8.785], [1.723, 9.815, 7.178], [6.281, 4.722, 6.046], [6.855, 5.044, 7.536], [4.933, 3.802, 6.118], [8.547, 2.899, 7.454], [9.44, 5.187, 6.381], [0.447, 2.175, 8.048], [0.943, 2.064, 6.478], [4.836, 10.209, 7.075], [2.988, 2.013, 12.633], [8.535, 3.414, 11.61], [2.274, 5.45, 19.883], [0.707, 9.129, 20.093], [0.626, 6.371, 25.651], [0.621, 8.813, 25.713], [9.375, 2.425, 25.29], [2.372, 6.42, 23.693], [4.121, 6.37, 25.65], [2.373, 1.173, 23.709], [2.372, 7.666, 25.282], [4.172, 4.403, 19.977], [0.295, 2.361, 21.1], [9.372, 9.145, 23.9], [7.976, 7.443, 20.992], [5.874, 2.425, 25.29], [4.063, 0.356, 21.873], [6.09, 1.422, 21.569], [7.617, 8.76, 18.306], [2.173, 6.532, 21.574], [5.869, 6.424, 23.692], [4.004, 4.116, 18.018], [0.625, 5.008, 24.175], [2.372, 3.891, 23.893], [7.623, 8.813, 25.715], [0.623, 3.57, 25.709], [7.585, 10.358, 22.094], [9.372, 7.669, 25.283], [6.887, 4.964, 16.807], [5.558, 8.309, 20.787], [0.359, 8.34, 18.438], [7.854, 2.316, 21.327], [5.255, 2.899, 20.65], [9.385, 6.074, 21.498], [4.123, 10.259, 24.191], [0.667, 10.472, 22.102], [9.375, 6.421, 23.696], [0.846, 3.904, 19.834], [7.624, 10.261, 24.193], [5.874, 3.895, 23.896], [7.624, 1.128, 25.668], [2.373, 2.423, 25.291], [0.623, 10.26, 24.192], [9.376, 3.891, 23.891], [7.626, 5.007, 24.172], [0.626, 1.126, 25.667], [4.121, 8.811, 25.711], [9.327, 1.067, 21.631], [4.124, 1.125, 25.666], [5.787, 5.564, 19.828], [4.096, 5.573, 21.911], [5.403, 2.099, 16.642], [0.954, 3.123, 18.117], [5.874, 9.149, 23.903], [7.626, 3.57, 25.706], [5.873, 1.177, 23.709], [5.872, 7.667, 25.282], [2.165, 0.205, 19.927], [7.488, 9.2, 20.161], [0.331, 7.568, 21.354], [4.122, 5.007, 24.174], [2.372, 9.146, 23.9], [7.622, 5.193, 22.093], [9.374, 1.172, 23.71], [2.694, 8.211, 20.594], [7.621, 6.372, 25.646], [9.701, 5.158, 19.744], [2.154, 1.352, 21.57], [0.689, 5.106, 22.054], [6.032, 0.225, 19.908], [4.122, 3.568, 25.707], [5.26, 4.091, 16.392], [4.105, 9.593, 20.114], [6.1, 6.476, 21.489], [10.246, 6.492, 15.648], [7.624, 3.41, 18.911], [10.277, 7.267, 12.691], [5.068, 5.44, 12.517], [3.02, 1.765, 17.987], [3.988, 9.807, 18.202], [1.144, 3.844, 10.942], [5.957, 1.398, 14.238], [5.579, 3.687, 14.33], [6.205, 9.458, 15.089], [9.367, 10.181, 20.141], [8.936, 6.673, 17.571], [3.414, 8.767, 14.292], [0.818, 4.057, 15.101], [9.888, 9.335, 15.67], [7.823, 5.429, 14.177], [2.381, 6.786, 17.318], [8.192, 8.056, 13.83], [1.049, 9.534, 13.395], [6.074, 10.271, 17.272], [2.68, 2.922, 20.432]]}, "structure_after_r2SCAN": {"cell_angstrom": [10.5, 10.5, 31.0], "elements": "O Si O Si O O Si Si O Si O Si O O O O Si O O O O Si Si O O O Si O O O O O Si O O O O Si O O O O Si O O Si Si Si O O O Si O O Si O O O O O O Si Si O O O O O Si Si Si Si O Hf O O Hf O O O Hf Hf O O O Hf O Hf O Hf O O Hf O O O O Hf O O O O O Hf Hf O O Hf Hf O O Hf Hf O Hf O O Hf O O O O O O O O Hf O Hf O Hf O O O O O O Hf O O O Hf Hf Hf O Rb Sr O Sr O Sr Sr O O O Sr Rb Rb Rb Rb Rb O O Sr O", "tags": "001110000111110001010111100110010101011101101011111100110110000000000011112222222112121111212222121111112121222222222121111222211122121211112111111111111111111111111", "positions_angstrom": [[10.264, 2.8, 5.563], [2.263, 7.018, 7.107], [3.903, 5.162, 15.082], [8.136, 0.56, 11.933], [3.972, 7.581, 10.918], [3.798, 2.827, 8.352], [10.419, 5.594, 7.602], [8.931, 3.667, 6.071], [3.517, 6.931, 6.104], [5.21, 8.556, 11.253], [5.631, 1.624, 9.956], [4.342, 2.515, 9.874], [7.213, 4.243, 11.45], [4.778, 10.13, 11.088], [2.628, 7.058, 8.688], [5.298, 7.05, 7.928], [6.586, 6.3, 8.52], [9.547, 0.311, 12.669], [7.691, 7.498, 8.585], [9.054, 6.486, 10.761], [1.378, 5.684, 6.924], [0.657, 0.224, 12.557], [6.907, 8.769, 13.64], [9.2, 2.737, 10.168], [0.829, 0.236, 10.946], [4.754, 1.205, 6.411], [3.985, 2.627, 6.748], [7.679, 0.407, 10.422], [1.379, 1.692, 12.889], [5.816, 10.239, 8.381], [1.142, 0.468, 6.193], [5.685, 8.093, 12.765], [9.658, 3.0, 8.633], [3.821, 0.963, 13.496], [2.437, 2.69, 6.199], [3.163, 3.544, 13.07], [10.167, 6.987, 8.379], [5.788, 4.903, 11.121], [3.129, 2.055, 10.939], [7.14, 10.196, 12.849], [7.506, 3.908, 5.285], [1.457, 8.295, 10.683], [6.09, 10.452, 9.983], [3.308, 9.922, 7.503], [9.743, 4.049, 12.394], [5.055, 7.336, 6.341], [0.568, 9.458, 10.012], [9.034, 7.44, 9.509], [6.158, 5.996, 10.039], [7.874, 2.105, 12.419], [9.547, 8.937, 9.991], [4.383, 4.47, 13.689], [1.452, 8.335, 6.599], [1.031, 9.946, 8.599], [2.541, 7.128, 10.312], [4.672, 3.977, 10.456], [5.306, 8.948, 6.117], [1.976, 5.887, 11.128], [6.482, 8.763, 10.318], [5.923, 6.235, 5.475], [10.247, 4.506, 8.785], [1.723, 9.815, 7.178], [6.281, 4.722, 6.046], [6.855, 5.044, 7.536], [4.933, 3.802, 6.118], [8.547, 2.899, 7.454], [9.44, 5.187, 6.381], [0.447, 2.175, 8.048], [0.943, 2.064, 6.478], [4.836, 10.209, 7.075], [2.997, 1.944, 12.6], [8.549, 3.368, 11.597], [2.268, 5.182, 19.81], [0.725, 8.857, 20.019], [0.627, 6.106, 25.573], [0.622, 8.548, 25.634], [9.377, 2.16, 25.212], [2.373, 6.156, 23.614], [4.123, 6.105, 25.571], [2.374, 0.908, 23.63], [2.373, 7.402, 25.203], [4.166, 4.138, 19.91], [0.294, 2.072, 21.014], [9.374, 8.88, 23.821], [7.978, 7.152, 20.875], [5.876, 2.16, 25.212], [4.064, 0.071, 21.804], [6.086, 1.145, 21.482], [7.612, 8.515, 18.229], [2.17, 6.262, 21.486], [5.871, 6.16, 23.613], [3.995, 3.867, 17.965], [0.626, 4.743, 24.096], [2.374, 3.626, 23.815], [7.625, 8.548, 25.636], [0.625, 3.305, 25.63], [7.591, 10.076, 22.027], [9.374, 7.404, 25.204], [6.898, 4.749, 16.782], [5.564, 8.031, 20.695], [0.37, 8.076, 18.381], [7.851, 2.026, 21.242], [5.231, 2.602, 20.564], [9.384, 5.8, 21.407], [4.124, 9.995, 24.112], [0.671, 10.202, 22.035], [9.377, 6.156, 23.617], [0.845, 3.626, 19.762], [7.626, 9.996, 24.114], [5.876, 3.631, 23.817], [7.626, 0.863, 25.589], [2.375, 2.158, 25.212], [0.624, 9.995, 24.113], [9.378, 3.626, 23.813], [7.628, 4.742, 24.094], [0.628, 0.861, 25.589], [4.122, 8.546, 25.632], [9.328, 0.787, 21.549], [4.126, 0.86, 25.588], [5.799, 5.276, 19.764], [4.099, 5.3, 21.843], [5.445, 1.92, 16.603], [0.949, 2.827, 18.064], [5.876, 8.884, 23.825], [7.628, 3.305, 25.627], [5.875, 0.912, 23.63], [5.874, 7.402, 25.203], [2.174, -0.058, 19.848], [7.491, 8.924, 20.073], [0.334, 7.288, 21.272], [4.124, 4.742, 24.095], [2.373, 8.881, 23.821], [7.627, 4.929, 22.028], [9.375, 0.907, 23.631], [2.703, 7.948, 20.539], [7.623, 6.108, 25.567], [9.694, 4.861, 19.679], [2.155, 1.076, 21.484], [0.688, 4.835, 21.986], [6.041, -0.046, 19.834], [4.124, 3.303, 25.628], [5.269, 3.909, 16.344], [4.111, 9.323, 20.027], [6.106, 6.207, 21.404], [10.223, 6.235, 15.653], [7.62, 3.118, 18.808], [10.321, 7.142, 12.585], [5.093, 5.374, 12.534], [3.04, 1.527, 17.897], [4.006, 9.58, 18.131], [1.17, 3.793, 10.892], [5.972, 1.265, 14.177], [5.588, 3.553, 14.293], [6.251, 9.319, 15.021], [9.372, 9.896, 20.076], [8.889, 6.386, 17.507], [3.452, 8.578, 14.179], [0.698, 3.817, 14.927], [9.93, 9.044, 15.66], [7.816, 5.355, 14.14], [2.197, 6.405, 17.094], [8.25, 7.952, 13.75], [1.08, 9.475, 13.427], [6.098, 10.061, 17.194], [2.676, 2.666, 20.386]]}, "run_times": ["melt and quench of 2 cells with the learned potential PET-MAD, 64 runs (165 atoms): 2,137 to 5,387 s each on 4 vCPUs (AMD EPYC, Intel Xeon).", "r²SCAN relaxation, 121 runs (165 atoms): 129 to 1,321 s each on 16 vCPUs (AMD EPYC, Intel Xeon).", "HSE06 single point, 4 runs (165 atoms): 450 to 978 s each on 16 vCPUs (AMD EPYC, Intel Xeon)."]}